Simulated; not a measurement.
{"formula": "SrCrN3", "space_group": "Cmcm", "property": "magnetic ground state among collinear orders", "method": {"name": "r²SCAN", "program": "dft", "known_error": "On metals of V to Ni other than oxides and halides in our tests, it told rightly whether a magnet has a net moment or is an antiferromagnet in 82 of 96, made strong magnets' net moments 14% too large on average, and gave moments to 13 of 22 that have no magnetic order. Its competing phases and elements may have used any of our builds. Put on one zero, their energies agreed within 0.13 meV per atom in nine of ten, but about one magnetic run in fifty ended in another state."}, "notes": ["The moments are spins alone, and a site's is that within a sphere whose radius is about 0.4 of its atom's shortest bond.", "A label such as N1 counts that element's sites, in the structure's order.", "The polarisation is averaged over about 0.1 eV.", "Moments that are too large can reverse the polarisation's sign, as they do in iron.", "In our tests r²SCAN made most magnetic metals' net moments too large, a few by over half. A weak moment can be several times too large, and even a large one may not be real."], "caution": "Some of these results are doubtful; see the notes after them.", "values": {"magnetic_order": "ferromagnetic", "kind_of_order_is_decided_in_this_method": false, "net_moment_μB_per_formula_unit": 1.01, "magnetisation_T": 0.17, "site_moments_μB": {"Cr": 1.12, "N1": -0.16, "N2": -0.09}, "spin_polarisation_at_fermi_level_percent": 69, "list_of_orders": [{"order": "parallel spins", "energy_meV_per_magnetic_atom": 0}, {"order": "spins opposed in none of the Cr–Cr pairs at 3.55 Å, all at 5.18 Å and all at 6.38 Å", "energy_meV_per_magnetic_atom": 2.5}, {"order": "spins opposed in 1/4 of the Cr–Cr pairs at 3.55 Å, 1/4 at 5.18 Å and half at 6.38 Å", "energy_meV_per_magnetic_atom": 33}, {"order": "spins opposed in half of the Cr–Cr pairs at 3.55 Å, half at 5.18 Å and all at 6.38 Å (0.8 μB on Cr)", "energy_meV_per_magnetic_atom": 77}, {"order": "spins opposed in all of the Cr–Cr pairs at 3.55 Å, none at 5.18 Å and all at 6.38 Å (0.7 μB on Cr)", "energy_meV_per_magnetic_atom": 110}]}, "structure": {"cell": {"a": 4.141, "b": 12.067, "c": 5.58}, "sites": [["Sr", "4c", 0, 0.3681, 0.25], ["Cr", "4c", 0, 0.0907, 0.25], ["N", "4a", 0, 0, 0], ["N", "8g", 0.1557, 0.6828, 0.25]], "relaxed_in": "r²SCAN", "starting_structure": "a calculated one from the Open Quantum Materials Database"}, "ground_state": {"method": "r²SCAN", "program": "dft", "energy_above_hull_meV_per_atom": 123}, "notes_on_the_results": {"notes": ["By their coarse meshes of k-points, the list's energies can be several meV off.", "The magnetic order is undecided, since the lowest states are too close to rank with confidence. One of them has opposed spins and no net moment, and the values are for another. The pairs that N bridges at over 140° are Cr–N–Cr at 3.55 Å (180°).", "This is the lowest state found from 16 collinear starts. The list's distances and energies, per Cr, are from rougher runs with fewer k-points, on the structure relaxed from parallel spins. With the full k-points, and relaxed only where that promised a gain, the best other state lies 2.4 meV per Cr higher. The list leaves out further states, from +78 up.", "It isn't a half-metal: the minority spin has a gap of 0.18 eV, but the Fermi level lies 0.19 eV below it.", "The ground state's bands, in r²SCAN, touch or overlap only slightly, and that functional can close a real gap."]}}